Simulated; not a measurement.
{"formula": "Sr2RhGe", "space_group": "R3m", "property": "one free layer's structure and bands, and the energy to peel it off the crystal", "method": {"name": "r²SCAN+rVV10", "program": "dft", "known_error": "Layers with moments or a Hubbard U are all but untested against measurement, and in our tests of r²SCAN+rVV10 on others its exfoliation energies lay within the wide scatter of measurements for three crystals and 35% under the one measurement for a fourth, and of gapless layers only graphene has been compared, whose work function it put 0.3 eV too low."}, "notes": ["Energies are for each Å² that the layer has in the crystal.", "The layer's values leave out spin–orbit coupling.", "r²SCAN can give a metal moments that the real one lacks, so the layer's may be false, and so may the bands that it has with them.", "The layer was relaxed with about 14 Å of vacuum between its images, keeping its symmetry, and wasn't tested for distortions or unstable vibrations. Its cell is converged to about 0.3% by its stress, with any steps made between relaxations in fixed cells.", "The space group and the ground state are the bulk crystal's, as are the sizes of the errors in the later notes, though their warnings about the method hold for the layer too."], "caution": "Some of these results are doubtful; see the notes after them.", "structure": {"free_layer": {"layer_group_in_its_standard_setting": "p-6m2", "cell": {"a": 4.362, "b": 4.362, "gamma": 120.0}, "columns": ["element", "x", "y", "height_Å", "moment_within_its_sphere_μB"], "atoms": [["Sr", 0.0, 0.0, -1.926, 0.01], ["Sr", 0.0, 0.0, 1.926, 0.01], ["Rh", 0.3333, 0.6667, 0.0, 0.18], ["Ge", 0.6667, 0.3333, 0.0, 0.04]], "relaxed_in": "r²SCAN+rVV10"}, "bulk_crystal": {"cell": {"a": 4.276, "c": 24.602}, "sites": [["Sr", "3a", 0, 0, 0], ["Sr", "3a", 0, 0, 0.1684], ["Rh", "3a", 0, 0, 0.4174], ["Ge", "3a", 0, 0, 0.7509]], "relaxed_in": "r²SCAN+rVV10", "starting_structure": "a calculated one from the Alexandria database"}}, "values": {"exfoliation_energy_meV_per_Å2": 45.0, "exfoliation_energy_meV_per_atom": 178, "layer_band_gap_eV": 0.0, "layer_states_at_fermi_level_per_eV_per_atom": 0.83, "layer_work_function_eV": 2.79, "layer_magnetic_order": "ferromagnetic", "layer_net_moment_μB_per_formula_unit": 0.38, "layer_thickness_between_outermost_nuclei_Å": 3.85, "layer_strain_when_freed_percent": 2.0, "layer_spacing_in_the_crystal_Å": 8.2, "shortest_contact_between_layers_Å": 4.75}, "ground_state": {"method": "r²SCAN+rVV10", "program": "dft", "energy_above_hull_meV_per_atom": 54, "magnetic_order": "none"}, "notes_on_the_results": {"notes": ["Those differ slightly, which adds to the error of any difference between the runs, and can by itself fail a check.", "Unlike the crystal, the free layer has moments, from a start with parallel spins, which alone was tried.", "The shortest contact between the crystal's layers is Sr–Sr, which may be partly a chemical bond, unlike those in the van der Waals crystals of our tests."]}, "run_times": {"this_property": ["r²SCAN+rVV10 single point (4 atoms, 1,352 k-points): 43 s on 4 vCPUs (AMD EPYC).", "r²SCAN+rVV10 single point (4 atoms, 1,352 k-points): 26 s on 16 vCPUs (AMD EPYC).", "r²SCAN+rVV10 single point, 3 runs (4 atoms, 169 k-points, cell with vacuum): from 20 s to 3.9 min (spin-polarised) on 4 vCPUs (AMD EPYC), summing to 5.6 min.", "r²SCAN+rVV10 relaxation in a fixed cell, 3 runs (4 atoms, 169 k-points, spin-polarised, cell with vacuum): from 60 s (3 steps) to 76 s (4 steps) on 16 vCPUs (AMD EPYC), summing to 3.5 min.", "r²SCAN+rVV10 single point with band energies, 2 runs (4 atoms, 169 k-points, spin-polarised, cell with vacuum): 29 s (bands at 62 k-points) and 41 s (bands at 90 k-points) on 16 vCPUs (AMD EPYC).", "Together these used 1.8 vCPU-hours."]}}